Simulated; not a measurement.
{"formula": "YNi2Si3", "space_group": "I4/mmm", "property": "electric field gradients and quadrupole couplings", "method": {"name": "r²SCAN", "program": "our DFT code", "known_error": "In our tests on 74 crystals, 83 quadrupole couplings of various elements lay typically 10% from the measured ones, and within 25% four times in five, though small ones can be far off."}, "notes": ["The gradients are for atoms at rest. Vzz is the tensor's principal value of largest size. A coupling is the size of eQVzz/h, for the isotope's tabulated quadrupole moment Q (Stone, IAEA, INDC(NDS)-0833, 2021). A site's number counts its element's sites in the structure's order."], "caution": "Some of these results are doubtful; see the notes after them.", "structure": {"cell": {"a": 3.898, "c": 23.714}, "sites": [["Y", "4e", 0, 0, 0.1501], ["Ni", "4d", 0, 0.5, 0.25], ["Ni", "4e", 0, 0, 0.402], ["Si", "4e", 0, 0, 0.3032], ["Si", "8g", 0, 0.5, 0.0499]], "relaxed_in": "r²SCAN", "starting_structure": "a calculated one from the Alexandria database"}, "values": {"sites": {"Y": {"Vzz_1e21_V_per_m2": 1.56, "asymmetry": 0.0}, "Ni1": {"Vzz_1e21_V_per_m2": -1.37, "asymmetry": 0.0, "Vzz_axis": "along c", "isotope": "61Ni", "quadrupole_coupling_size_MHz": 5.38, "highest_NQR_line_MHz": 2.69}, "Ni2": {"Vzz_1e21_V_per_m2": -3.09, "asymmetry": 0.0, "Vzz_axis": "along c (towards a neighbouring Si)", "isotope": "61Ni", "quadrupole_coupling_size_MHz": 12.1, "highest_NQR_line_MHz": 6.05}, "Si1": {"Vzz_1e21_V_per_m2": -0.05, "asymmetry": 0.0}, "Si2": {"Vzz_1e21_V_per_m2": 4.99, "asymmetry": 0.41}}}, "ground_state": {"method": "r²SCAN", "program": "our DFT code", "energy_above_hull_meV_per_atom": 42, "magnetic_order": "none"}, "notes_on_the_results": {"notes": ["By Löwdin's projections, Ni1's d orbitals hold 8.87 electrons, and dxy + dx²−y² − (dxz + dyz)/2 − dz² is −0.02, with z along the axis of Vzz; Ni2's d orbitals hold 8.89 electrons, and dxy + dx²−y² − (dxz + dyz)/2 − dz² is −0.08, with z along the axis of Vzz. These counts move charge from anions to cations, so they compare only between sites with like neighbours, and to about 0.03 electron. A positive imbalance makes Vzz more positive, but uneven p orbitals, which aren't counted, often outweigh it.", "The gradient at Ni1 and Ni2 is less sure than the known error says. In our repeats of gradients over 0.3 × 10²¹ V/m² that passed our other checks, our DFT code's and VASP's sizes differed by over a quarter at 17 of 48 sites of Ni and 12 of 44 of Ir, against 4% of all others.", "At Y, Si1 and Si2, a coarser mesh of k-points may change the gradient by up to a quarter, or by 0.04 × 10²¹ V/m² where it is small."]}, "run_times": {"this_property": ["Our DFT code, r²SCAN single point with electric field gradients (12 atoms, 1,024 k-points): 11 s on 16 vCPUs (AMD EPYC).", "Our DFT code, r²SCAN single point with electric field gradients (12 atoms, 675 k-points): 26 s on 4 vCPUs (AMD EPYC).", "Our DFT code, r²SCAN single point (12 atoms, 675 k-points): 27 s on 4 vCPUs (AMD EPYC).", "Together these used 6.5 vCPU-minutes."]}}